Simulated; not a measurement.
{"material": "amorphous SiO₂/largely crystalline HfO₂ with an oxide layer of 75% B and 25% Zr", "family": "dipole layers between amorphous silica and largely crystalline hafnia", "design": {"dopant": "B", "codopant": "Zr", "share": 25}, "added_cations_1e14_per_cm2": {"B": 5.44, "Zr": 1.81}, "method": "Learned potentials made this structure. NEP89 quenched the two films, and PET-MAD relaxed them, and then, with every mass set to 25 u, melted the middle of the stack at 5000 K, held it at 3200 K for 4.5 ps, cooled it to 1400 K in 9 ps and then to 100 K, and relaxed it. r²SCAN at 500 eV (PAW, Γ point, dipole correction) then relaxed it for up to 12 steps, towards 0.12 eV/Å. Atoms tagged 0 stayed where the potentials put them, and those tagged 2 moved as one body. The undoped stacks' and crystalline oxides' values were calculated beforehand in the DFT code, with the same PAW files. A threshold shift is the vacuum step of a blank, which is the same stack with a layer of HfO₂, less this stack's.", "check_against_measurements": "This method missed its check: for six elements, differences between mean shifts were 0.32 V off, where 0.25 was allowed and predicting no change gives 0.44. That supports a large change's direction, and not its size. The other quantities are unchecked. No measured shift was compared for B. No measured shift was compared for Zr.", "limits": "There is no silicon channel, gate metal or fixed charge, and the layer was put at the interface by hand. The potentials have no explicit long-range electrostatics. PET-MAD's energies favour large dipoles more than r²SCAN's do, so it probably exaggerates differences between layers. The slab's free faces can set its gap. The melt's height is fixed by an assumed volume for each oxide, which the added thickness mostly repeats.", "note": "This is one small glass. Its step scatters from glass to glass by 0.6 to 1.2 V, depending on the layer, so only the mean of many is a prediction. A state's shares are as the DFT code divides it among the atoms, and another division would give other shares.", "zero_of_the_shifts": "The blank only adds HfO₂ to HfO₂, which should shift nothing, yet its vacuum step lies 0.26 ± 0.05 V from that of the stack with no layer, for an unknown cause. So the zero of these shifts is unsure by about that much, and those from the blank were mostly more negative than the measured ones. This layer's mean shift is negative from the blank and positive from the stack with no layer, so the calculation doesn't show which way it moves a threshold.", "threshold_shift_of_all_cells_V": {"mean": -0.006, "standard_error": 0.083, "cells": 126, "mean_from_the_stack_with_no_layer": 0.252}, "r2SCAN": {"vacuum_step_hafnia_less_silica_eV": -1.09, "slab_gap_eV": 3.953, "highest_filled_state_shares": {"Si": 0.0, "O": 0.94, "Hf": 0.04, "B": 0.01, "Zr": 0.01}, "lowest_empty_state_shares": {"Si": 0.0, "O": 0.39, "Hf": 0.6, "B": 0.0, "Zr": 0.0}, "threshold_shift_V": -0.688, "largest_force_left_eV_per_angstrom": 0.116, "dopants": {"B": {"effective_coordination_number": 3.14, "oxygen_bond_angstrom": 1.391, "share_of_its_oxygens_on_Si": 0.16, "share_of_its_oxygens_on_Hf": 0.79}, "Zr": {"effective_coordination_number": 4.98, "oxygen_bond_angstrom": 2.058, "share_of_its_oxygens_on_Si": 0.42, "share_of_its_oxygens_on_Hf": 0.5}}, "Si_O_Si_bridges": 44, "oxygens_on_one_Si": 8, "O_O_bonds": 0}, "structure_from_the_learned_potentials": {"cell_angstrom": [10.5, 10.5, 29.0], "elements": "Si O O Si O O O O O O O O O O Si O O O O Si O Si O Si O O O Si O O Si O Si Si O O O O O Si O O Si Si Si Si Si O O O O O O Si Si O O O Si Si Si Si O O O O O O Si Si O O O O O Hf O O Hf Hf O O O Hf Hf O Hf O Hf O O Hf O O O O O O O O O O Hf Hf O Hf O Hf Hf Hf O O Hf O O O O O O O O Hf O O O O O O Hf O O Hf O Hf Hf O Hf O Hf Hf Hf O O O O B B O B O O B O O O O O Zr Zr O B B O O O", "tags": "011000001100101101111111010100100110011011101011111001101100001100000110122221121212221222111222221221211121111121112211121121211222111122212122111111111111111111111", "positions_angstrom": [[5.218, 5.362, 8.068], [1.13, 5.956, 11.697], [8.022, 3.929, 9.298], [4.324, 3.213, 6.18], [1.137, 1.319, 5.995], [6.629, 0.207, 6.198], [0.399, 10.289, 8.149], [4.559, 6.758, 7.509], [2.402, 3.889, 10.536], [1.279, 10.095, 11.962], [2.836, 3.386, 5.538], [2.194, 7.564, 6.725], [0.822, 8.032, 9.953], [7.838, 1.337, 8.315], [1.472, 3.045, 9.474], [9.49, 6.075, 10.146], [4.456, 1.588, 6.308], [9.104, 9.342, 9.898], [5.975, 6.905, 11.859], [8.903, 1.685, 12.106], [5.393, 5.475, 9.649], [4.404, 9.816, 9.481], [3.578, 0.219, 10.52], [6.167, 2.733, 11.872], [0.028, 6.51, 5.577], [9.204, 0.056, 12.308], [10.154, 7.907, 7.73], [0.106, 6.956, 10.966], [5.563, 3.87, 5.303], [4.366, 4.037, 7.602], [2.215, 0.674, 11.224], [4.326, 9.26, 6.357], [7.028, 4.199, 6.005], [9.386, 4.798, 9.155], [9.775, 7.902, 12.016], [3.38, 8.829, 8.721], [7.637, 2.713, 6.213], [5.442, 8.9, 10.272], [9.823, 2.551, 18.214], [1.472, 2.885, 6.274], [3.734, 5.74, 11.679], [7.368, 9.008, 11.943], [5.858, 8.509, 11.779], [0.607, 7.782, 6.407], [2.372, 4.907, 11.831], [0.201, 0.11, 6.528], [8.873, 9.154, 11.505], [6.019, 4.324, 11.917], [10.176, 2.206, 12.933], [7.499, 2.239, 12.675], [4.482, 5.046, 14.806], [1.792, 2.91, 7.866], [9.182, 0.542, 6.217], [5.278, 5.6, 11.26], [7.762, 2.349, 9.547], [9.522, 5.233, 7.626], [6.347, 2.224, 10.333], [1.417, 1.572, 10.143], [10.381, 8.952, 8.962], [7.81, 1.194, 6.713], [5.103, 0.162, 6.75], [3.623, 8.076, 7.296], [0.064, 3.793, 9.555], [8.948, 1.865, 10.527], [5.194, 0.178, 8.357], [0.514, 9.245, 5.693], [6.644, 5.122, 7.3], [0.252, 3.848, 5.801], [9.777, 5.136, 6.039], [2.959, 4.514, 14.857], [2.388, 4.23, 13.329], [8.309, 4.967, 5.318], [2.243, 5.42, 17.895], [5.502, 8.499, 21.872], [5.504, 5.78, 21.688], [2.006, 7.034, 23.269], [2.005, 5.78, 21.688], [7.532, 7.25, 19.588], [9.013, 5.785, 19.558], [5.5, 1.779, 23.261], [3.99, 7.295, 19.731], [3.751, 0.486, 23.626], [1.68, 2.968, 18.75], [7.252, 9.616, 22.158], [0.253, 4.371, 22.175], [2.0, 3.254, 21.879], [5.698, 6.02, 19.506], [7.249, 2.926, 23.695], [8.999, 1.779, 23.263], [9.002, 3.257, 21.882], [3.444, 7.121, 16.767], [5.282, 9.725, 14.763], [7.284, 4.76, 20.03], [7.252, 8.18, 23.691], [1.996, 0.53, 21.674], [9.006, 5.785, 21.694], [8.999, 0.532, 21.675], [2.004, 8.501, 21.871], [3.786, 9.812, 16.284], [0.25, 2.925, 23.697], [5.501, 0.528, 21.673], [2.014, 5.673, 15.534], [3.752, 4.369, 22.168], [2.05, 1.047, 19.662], [0.202, 1.905, 20.205], [5.394, 0.949, 19.489], [3.754, 8.182, 23.69], [10.133, 1.102, 16.815], [8.744, 1.128, 19.662], [2.24, 6.355, 19.683], [3.719, 4.792, 20.041], [2.966, 3.288, 15.973], [5.503, 7.032, 23.27], [7.363, 9.996, 20.066], [8.384, 7.864, 16.898], [3.777, 2.162, 19.962], [7.249, 0.484, 23.63], [3.756, 5.737, 23.642], [0.057, 4.352, 19.907], [8.964, 10.431, 18.022], [5.694, 9.971, 18.084], [3.753, 9.617, 22.154], [0.454, 9.671, 19.976], [5.729, 7.483, 17.922], [7.253, 5.737, 23.648], [3.66, 10.043, 19.786], [9.003, 8.503, 21.88], [1.608, 0.569, 17.715], [7.398, 8.829, 18.319], [5.503, 3.253, 21.876], [0.26, 5.738, 23.651], [1.999, 1.779, 23.262], [7.062, 0.022, 14.902], [3.573, 3.623, 18.338], [3.009, 1.192, 16.284], [7.041, 2.037, 19.478], [0.254, 9.619, 22.156], [0.248, 0.484, 23.631], [9.005, 7.036, 23.276], [3.994, 8.696, 18.105], [7.252, 4.371, 22.173], [1.894, 8.234, 18.659], [3.75, 2.926, 23.691], [0.257, 8.182, 23.69], [8.503, 1.706, 15.83], [0.776, 8.46, 19.44], [8.276, 0.532, 15.182], [4.008, 1.029, 14.427], [3.837, 1.564, 13.193], [4.36, 1.826, 17.661], [1.174, 1.253, 15.318], [0.305, 3.035, 19.239], [9.516, 10.34, 14.961], [5.138, 4.907, 17.872], [7.446, 5.842, 16.021], [2.582, 1.523, 12.614], [0.214, 7.223, 19.819], [0.46, 0.524, 13.608], [5.519, 6.192, 16.086], [4.866, 2.068, 12.494], [8.37, 6.492, 16.785], [2.514, 6.138, 16.72], [9.169, 5.759, 17.624], [4.946, 9.268, 12.856], [5.652, 7.92, 15.183]]}, "structure_after_r2SCAN": {"cell_angstrom": [10.5, 10.5, 29.0], "elements": "Si O O Si O O O O O O O O O O Si O O O O Si O Si O Si O O O Si O O Si O Si Si O O O O O Si O O Si Si Si Si Si O O O O O O Si Si O O O Si Si Si Si O O O O O O Si Si O O O O O Hf O O Hf Hf O O O Hf Hf O Hf O Hf O O Hf O O O O O O O O O O Hf Hf O Hf O Hf Hf Hf O O Hf O O O O O O O O Hf O O O O O O Hf O O Hf O Hf Hf O Hf O Hf Hf Hf O O O O B B O B O O B O O O O O Zr Zr O B B O O O", "tags": "011000001100101101111111010100100110011011101011111001101100001100000110122221121212221222111222221221211121111121112211121121211222111122212122111111111111111111111", "positions_angstrom": [[5.218, 5.362, 8.068], [1.19, 5.96, 11.692], [8.059, 3.918, 9.302], [4.324, 3.213, 6.18], [1.137, 1.319, 5.995], [6.629, 0.207, 6.198], [0.399, 10.289, 8.149], [4.559, 6.758, 7.509], [2.452, 3.92, 10.513], [1.286, 10.073, 11.869], [2.836, 3.386, 5.538], [2.194, 7.564, 6.725], [0.837, 8.023, 9.933], [7.838, 1.337, 8.315], [1.51, 3.063, 9.475], [9.526, 6.068, 10.147], [4.456, 1.588, 6.308], [9.12, 9.342, 9.907], [6.076, 6.889, 11.814], [8.927, 1.656, 12.126], [5.418, 5.449, 9.642], [4.433, 9.793, 9.475], [3.637, 0.194, 10.532], [6.195, 2.728, 11.854], [0.028, 6.51, 5.577], [9.247, 0.038, 12.332], [10.154, 7.907, 7.73], [0.145, 6.948, 10.963], [5.563, 3.87, 5.303], [4.366, 4.037, 7.602], [2.26, 0.651, 11.189], [4.326, 9.26, 6.357], [7.028, 4.199, 6.005], [9.415, 4.792, 9.157], [9.811, 7.888, 12.014], [3.38, 8.829, 8.721], [7.637, 2.713, 6.213], [5.485, 8.866, 10.234], [10.157, 2.528, 18.181], [1.472, 2.885, 6.274], [3.797, 5.782, 11.655], [7.404, 9.026, 11.93], [5.913, 8.487, 11.743], [0.607, 7.782, 6.407], [2.448, 4.928, 11.814], [0.201, 0.11, 6.528], [8.917, 9.146, 11.517], [6.081, 4.324, 11.918], [10.208, 2.182, 12.943], [7.5, 2.185, 12.673], [4.732, 5.015, 14.741], [1.792, 2.91, 7.866], [9.182, 0.542, 6.217], [5.34, 5.591, 11.252], [7.798, 2.34, 9.555], [9.522, 5.233, 7.626], [6.376, 2.227, 10.319], [1.486, 1.59, 10.136], [10.381, 8.952, 8.962], [7.81, 1.194, 6.713], [5.103, 0.162, 6.75], [3.623, 8.076, 7.296], [0.094, 3.79, 9.559], [8.975, 1.846, 10.544], [5.194, 0.178, 8.357], [0.514, 9.245, 5.693], [6.644, 5.122, 7.3], [0.252, 3.848, 5.801], [9.777, 5.136, 6.039], [3.201, 4.498, 14.798], [2.544, 4.228, 13.298], [8.309, 4.967, 5.318], [2.609, 5.403, 17.843], [5.874, 8.477, 21.803], [5.875, 5.758, 21.618], [2.377, 7.013, 23.2], [2.376, 5.759, 21.618], [7.905, 7.222, 19.507], [9.38, 5.758, 19.478], [5.872, 1.757, 23.192], [4.364, 7.27, 19.662], [4.122, 0.464, 23.556], [2.033, 2.95, 18.688], [7.623, 9.595, 22.089], [0.624, 4.35, 22.106], [2.371, 3.232, 21.81], [6.065, 5.99, 19.426], [7.621, 2.905, 23.626], [9.371, 1.757, 23.194], [9.374, 3.236, 21.813], [3.799, 7.091, 16.7], [5.502, 9.686, 14.713], [7.651, 4.743, 19.954], [7.623, 8.159, 23.622], [2.367, 0.509, 21.605], [9.378, 5.764, 21.624], [9.371, 0.51, 21.605], [2.376, 8.479, 21.802], [4.084, 9.79, 16.25], [0.622, 2.904, 23.627], [5.872, 0.506, 21.604], [2.303, 5.677, 15.498], [4.124, 4.347, 22.098], [2.408, 1.029, 19.593], [0.572, 1.887, 20.164], [5.745, 0.919, 19.418], [4.125, 8.161, 23.621], [10.406, 1.102, 16.757], [9.102, 1.104, 19.615], [2.611, 6.337, 19.632], [4.074, 4.77, 19.973], [3.204, 3.254, 15.885], [5.875, 7.011, 23.201], [7.732, 9.962, 19.998], [8.743, 7.856, 16.815], [4.156, 2.149, 19.901], [7.621, 0.463, 23.561], [4.127, 5.716, 23.573], [0.423, 4.329, 19.846], [9.295, 10.403, 17.966], [6.052, 9.937, 18.011], [4.125, 9.596, 22.085], [0.831, 9.648, 19.907], [6.095, 7.442, 17.837], [7.625, 5.716, 23.579], [4.022, 10.024, 19.711], [9.375, 8.482, 21.811], [1.877, 0.566, 17.66], [7.76, 8.805, 18.25], [5.874, 3.232, 21.807], [0.632, 5.717, 23.582], [2.371, 1.757, 23.193], [7.249, 0.041, 14.918], [3.919, 3.596, 18.277], [3.258, 1.165, 16.222], [7.395, 2.002, 19.435], [0.626, 9.598, 22.087], [0.619, 0.463, 23.562], [9.377, 7.014, 23.207], [4.361, 8.664, 18.038], [7.624, 4.35, 22.104], [2.268, 8.209, 18.593], [4.122, 2.905, 23.622], [0.629, 8.16, 23.62], [8.726, 1.726, 15.831], [1.147, 8.439, 19.365], [8.466, 0.548, 15.206], [4.179, 0.973, 14.346], [3.902, 1.515, 13.139], [4.632, 1.77, 17.582], [1.405, 1.187, 15.248], [0.663, 3.011, 19.192], [9.693, 10.336, 14.956], [5.478, 4.883, 17.793], [7.777, 5.842, 15.938], [2.613, 1.441, 12.623], [0.578, 7.204, 19.74], [0.576, 0.512, 13.564], [5.844, 6.148, 15.998], [4.836, 2.106, 12.383], [8.716, 6.484, 16.702], [2.854, 6.124, 16.669], [9.523, 5.75, 17.543], [5.001, 9.23, 12.832], [5.931, 7.887, 15.095]]}, "run_times": ["melt and quench of 2 cells with the learned potential PET-MAD, 64 runs (165 atoms): 2,003 to 8,393 s each on 4 vCPUs (AMD EPYC, Intel Xeon).", "r²SCAN relaxation, 128 runs (165 atoms): 113 to 844 s each on 16 vCPUs (AMD EPYC, Intel Xeon).", "HSE06 single point, 4 runs (165 atoms): 447 to 680 s each on 16 vCPUs (AMD EPYC, Intel Xeon)."]}